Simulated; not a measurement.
{"formula": "Co1.5Rh0.5MnAl", "space_group": "Fm-3m", "property": "random alloy", "of": {"alloy": "(Co1-xRhx)2MnAl", "x": 0.25}, "method": {"name": "r²SCAN on a special quasirandom cell of 64 atoms, at 0 K and without the entropy of mixing", "program": "The DFT code, and icet 4.0 for the arrangement", "known_error": "We have no test on such alloys, and in our tests on eight alloys of two metals, the mixing energy missed the measured or fitted one by 17 meV per atom on average, and by 48 in Cu–Au."}, "notes": ["In our tests on small cells of metals, the k-points left errors of up to 4 meV per atom in the mixing energy. That couldn't be checked here, and the error may be larger.", "In our tests on metals, r²SCAN made strong magnets' moments 14% too large on average, and gave moments to many that have no magnetic order, which can also shift a mixing energy.", "The distances are means over each shared site's 8 nearest atoms.", "r²SCAN puts the magnetic metals Cr, Fe and Co too low in energy beside many of their compounds, so one that has been made can seem unstable, most of all where that element is among its competing phases. In our tests, the formation energies of CoSb, Co₂P, Zr₂Co, HfCo₂, FeGe, FeSi and Cr₃Si lay about 0.1 to 0.2 eV per atom above measured ones, but those of Pt's alloys with Cr or Fe (CrPt₃, FePt, FePt₃ and Fe₃Pt) lay about as far below."], "values": {"mixing_energy_meV_per_atom": 16.2, "interaction_parameter_eV_per_shared_site": 0.173, "formation_energy_eV_per_atom": -0.462, "net_spin_moment_μB_per_atom": 1.06, "mean_sizes_of_spin_moments_in_atomic_spheres_μB": {"Co": 0.99, "Rh": 0.13, "Mn": 3.08, "Al": 0.09}, "density_g_per_cm3": 7.68, "volume_Å3_per_atom": 11.98, "volume_above_vegards_law_percent": 0.9, "mean_nearest_neighbour_distances_Å": {"Co–Mn": 2.48, "Co–Al": 2.49, "Rh–Mn": 2.55, "Rh–Al": 2.53}}, "structure": {"cell": {"a": 5.766}, "sites": [[{"Co": 0.75, "Rh": 0.25}, "8c", 0.25, 0.25, 0.25], ["Mn", "4a", 0, 0, 0], ["Al", "4b", 0.5, 0.5, 0.5]], "relaxed_in": "r²SCAN", "starting_structure": "one between the relaxed Co2MnAl and Rh2MnAl, both begun in the structure of Co2MnAl, which is a calculated one from the Materials Project"}, "ground_state": {"method": "r²SCAN", "program": "dft", "energy_above_hull_meV_per_atom": 58}, "notes_on_the_results": {"notes": ["Among measured and predicted phases the hull is of CoAl (Pm-3m), RhAl (Pm-3m), MnCo2 (Cmmm) and Mn2Co (I4/mmm), and lies 42 meV per atom below the end members in this structure, from which the mixing energy is taken.", "The cell's spins were started in the ferromagnetic order that was found for Co2MnAl. Another cell, which was started in Rh2MnAl's order, gave a mixing energy of 32.9 meV per atom, at x = 0.25. No other start was tried, so a lower state may exist, and a real alloy's spins may be disordered. The mixing energy is taken from each end member's own lowest state, which for Rh2MnAl is antiferromagnetic.", "The structure is the supercell's average, in Co2MnAl's symmetry, and the atoms lie up to 0.13 Å from its sites. A learned potential took the relaxation's first steps, and DFT finished it.", "The formation energy is relative to ferromagnetic fcc Co (lower in r²SCAN than its usual form), fcc Rh, antiferromagnetic δ-Mn (lower in r²SCAN than its usual form) and fcc Al."]}, "run_times": {"this_property": ["r²SCAN single point, 8 runs: from 4 s (4 atoms, 6×6×6 k-mesh, spin-polarised) to 14 s (8 atoms, 864 k-points, spin-polarised) on 4 vCPUs (AMD EPYC), summing to 64 s.", "r²SCAN single point, 2 runs (16 atoms, spin-polarised): 10 s (256 k-points, light settings) and 14 s (490 k-points) on 16 vCPUs (AMD EPYC).", "r²SCAN relaxation (4 atoms, 1,024 k-points, spin-polarised, 5 steps): 9 s on 4 vCPUs (AMD EPYC).", "r²SCAN relaxation, 5 runs (spin-polarised): from 7 s (8 atoms, 500 k-points, 6 steps) to 14 s (16 atoms, 210 k-points, 6 steps) on 16 vCPUs (AMD EPYC), summing to 50 s.", "r²SCAN single point, 3 runs (spin-polarised, light settings): from 12 s (4 atoms, 1,024 k-points) to 1.7 min (8 atoms, 512 k-points) on 4 vCPUs (AMD EPYC), summing to 2.3 min.", "r²SCAN single point with band energies, 2 runs (4 atoms, 17×17×17 k-mesh, spin-polarised): 11 s (bands at 5 k-points) and 14 s (bands at 145 k-points) on 4 vCPUs (AMD EPYC).", "The learned potential PET-OMat, first guess at the structure, which DFT may not use (4 atoms): 8 s on 4 vCPUs (Intel Xeon).", "r²SCAN single point, 7 runs (spin-polarised): from 4 s (4 atoms, 9×9×9 k-mesh, light settings) to 11 s (8 atoms, 512 k-points, light settings) on 4 vCPUs (AMD EPYC), summing to 46 s.", "r²SCAN single point, 6 runs (spin-polarised): from 11 s (16 atoms, 256 k-points, light settings) to 6.3 min (64 atoms, 5×5×5 k-mesh) on 16 vCPUs (AMD EPYC), summing to 13 min.", "r²SCAN relaxation (4 atoms, 9×9×9 k-mesh, spin-polarised, 5 steps): 7 s on 4 vCPUs (AMD EPYC).", "r²SCAN relaxation, 4 runs (spin-polarised): from 7 s (8 atoms, 392 k-points, 5 steps) to 8.0 min (64 atoms, 4×4×4 k-mesh, 4 steps) on 16 vCPUs (AMD EPYC), summing to 13 min.", "r²SCAN single point with band energies (8 atoms, 2,048 k-points, bands at 213 k-points, spin-polarised): 20 s on 16 vCPUs (AMD EPYC).", "The learned potential PET-OMat, relaxations of the shaken end members, with the choice of their supercell, 2 runs (64 atoms): 19 s each on 4 vCPUs (Intel Xeon).", "icet and the learned potential PET-OMat, search for a special quasirandom structure, and its relaxation to start DFT from, 2 runs (64 atoms): 20 to 22 s each on 4 vCPUs (Intel Xeon).", "Together these used 7.8 vCPU-hours.", "Its runs, timed or not, include those on its pure end members."]}}